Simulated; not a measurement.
{"formula": "La8Sb3Te4Se", "space_group": "R-3m", "property": "orbital make-up of the electronic states", "method": {"name": "r²SCAN+rVV10, with Löwdin's projections of the states", "program": "our DFT code", "known_error": "In our tests on 61 crystals, our DFT code and VASP agreed within 0.05 eV on a centre and 1 point on a share nine times in ten, but another choice of orbitals often changes a share by 10 to 60% of itself, and typically moves a centre by 0.1 eV, or by 0.3 for an early metal's d and 0.7 for a metal's p."}, "notes": ["Our DFT code projects the states on free atoms' orbitals, made orthogonal by Löwdin's method, and our own script averages over energy, so counts and shares are approximate.", "A shell's centre is the mean energy of the middle 80% of its filled states, over all its element's atoms, and its marks are the means around their 10% and 90% points. Its count includes its share of the bonds, so a formally empty shell has one too.", "Energies are from the Fermi level, and states are counted down to −12 eV, or −17 for La 5d, Sb 5s, Sb 5p, Te 5s, Te 5p and Se 4p. A shell may have gaps between its marks, so its centre is a mean and needn't be a level. Weight in a distant band can pull a mark far out, and the centre too.", "Densities of states are of both spins, and are converged to about 5%, except beside narrow peaks and in dips. Those at the Fermi level are averaged over about 0.1 eV, so beside a steep edge they take in its tail.", "The rest of the states lies in shells that aren't named, such as most elements' outer s, or in no orbital, as between the atoms. Most metals' empty p shells aren't projected on, so their neighbours' counts and shares take in part of that weight.", "The d shell of La is wide enough to take in part of the neighbours' states, so its weight in the filled states and at the Fermi level can be too high.", "The f shell of La is empty in the free atom, so its count is mixed in from other states, and its weight in the filled states and at the Fermi level depends much on the projection.", "These states are calculated without spin–orbit coupling, which would split Sb 5p, Se 4p and Te 5p."], "values": {"filled_shells": {"La 5d": {"electrons_per_atom": 2.1, "centre_eV": null, "lower_mark_eV": null, "upper_mark_eV": -0.3}, "La 4f": {"electrons_per_atom": 0.2, "centre_eV": -2.05, "lower_mark_eV": -4.2, "upper_mark_eV": -0.1}, "Sb 5s": {"electrons_per_atom": 1.5, "centre_eV": -9.35, "lower_mark_eV": -9.5, "upper_mark_eV": -9.1}, "Sb 5p": {"electrons_per_atom": 3.7, "centre_eV": -2.5, "lower_mark_eV": -3.5, "upper_mark_eV": -2.0}, "Te 5s": {"electrons_per_atom": 1.6, "centre_eV": -12.11, "lower_mark_eV": -12.2, "upper_mark_eV": -11.9}, "Te 5p": {"electrons_per_atom": 4.4, "centre_eV": -3.87, "lower_mark_eV": -4.6, "upper_mark_eV": -2.9}, "Se 4p": {"electrons_per_atom": 4.5, "centre_eV": -4.31, "lower_mark_eV": -4.8, "upper_mark_eV": -3.5}}, "states_at_the_fermi_level_per_eV_per_atom": 0.46, "mean_states_per_eV_per_atom_in_ranges_from_the_fermi_level": {"−1.5 to 0 eV": 0.21, "−0.3 to 0 eV": 0.44, "0 to 0.3 eV": 0.55, "0 to 1.5 eV": 1.94}, "shares_at_the_fermi_level_percent": {"La 5d": 73, "La 4f": 14, "Te 5p": 4, "Sb 5p": 3, "Se 4p": 1, "the rest": 5}, "states_at_the_fermi_level_per_eV_per_atom_of_its_element": {"La 5d": 0.67, "La 4f": 0.13, "Sb 5s": 0.002, "Sb 5p": 0.078, "Te 5s": 0.003, "Te 5p": 0.067, "Se 4p": 0.037}}, "structure": {"cell": {"a": 9.095, "c": 22.423}, "sites": [["La", "6c", 0, 0, 0.2475], ["La", "18h", 0.1636, 0.8364, 0.5791], ["Sb", "9d", 0.5, 0, 0.5], ["Te", "3a", 0, 0, 0], ["Te", "9e", 0.5, 0, 0], ["Se", "3b", 0, 0, 0.5]], "relaxed_in": "r²SCAN+rVV10", "starting_structure": "a calculated one from the Alexandria database"}, "ground_state": {"method": "r²SCAN+rVV10", "program": "our DFT code", "energy_above_hull_meV_per_atom": 10, "magnetic_order": "none"}, "notes_on_the_results": {"notes": ["Part of La 5d lies far down, among the s bands, which pull its lower mark down to −7.9 eV, and can pull its centre too, which comes out at −2.94 eV, so neither is given as a value.", "Within 1.5 eV of the Fermi level the density of states, per eV and atom and averaged over about 0.1 eV, is highest (10.35) at the upper end of that range. Unaveraged, it is under 0.002, as in a gap or a very light band, from about −1.57 to −1.32 eV."]}, "run_times": {"this_property": ["Our DFT code, r²SCAN+rVV10 single point with density of states (16 atoms, 5×5×5 k-mesh, 9×9×9 k-mesh for the density of states): 67 s on 16 vCPUs (AMD EPYC)."]}}